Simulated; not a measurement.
{"formula": "Pb3ZrTi2O9", "space_group": "Pmm2", "property": "self-trapping of a carrier as a small polaron", "of": {"carrier": "hole"}, "method": {"name": "r²SCAN supercell at one k-point, searched from several distortions in PBEsol, with the carrier's self-interaction avoided by taking its energy from an orbital of the distorted, neutral cell and its forces from a run with a twentieth of it, and corrected for the cell's size", "program": "VASP 6.6.1, with our DFT code for the permittivities, and pydefect 0.10.1 for the correction", "known_error": "In 34 cases in oxides and halides, of which only three were free holes, it agreed with measurement on whether a carrier traps itself."}, "notes": ["Only a few of the crystal's bonds and sites were distorted, so a trap elsewhere isn't ruled out.", "The values leave out spin–orbit coupling.", "The remaining notes are on the crystal's structure and ground state.", "The gap in r²SCAN is typically 20 to 30% too narrow, by our tests."], "caution": "Some of these results are doubtful; see the notes after them.", "structure": {"cell": {"a": 3.965, "b": 11.792, "c": 4.367}, "sites": [["Pb", "1a", 0, 0, 0], ["Pb", "2g", 0, 0.3251, 0.0011], ["Zr", "1d", 0.5, 0.5, 0.5586], ["Ti", "2h", 0.5, 0.1622, 0.5511], ["O", "1b", 0, 0.5, 0.6613], ["O", "1c", 0.5, 0, 0.6529], ["O", "1d", 0.5, 0.5, 0.1114], ["O", "2g", 0, 0.1625, 0.6438], ["O", "2h", 0.5, 0.163, 0.1517], ["O", "2h", 0.5, 0.3231, 0.6486]], "relaxed_in": "r²SCAN", "starting_structure": "a calculated one from the Materials Project"}, "values": {"trapping_energy_eV": 0.0}, "ground_state": {"method": "r²SCAN", "program": "our DFT code", "energy_above_hull_meV_per_atom": 23, "magnetic_order": "none"}, "notes_on_the_results": {"notes": ["The supercell has 90 atoms, and its images lie 9.6 Å apart. In that cell, at one mean-value k-point, away from Γ, VASP relaxed six starting distortions with PBEsol, and then with r²SCAN the two lowest that stayed localised and the likeliest that didn't. In r²SCAN, at that k-point, the undistorted cell's highest filled orbital is 67% on O and 30% on Pb, counting only what lies within spheres about the atoms.", "No self-trapped hole was found. Held on a single Pb (one with 4 O neighbours), it costs 0.06 eV more than a free hole at the valence-band top, and is on the verge of spreading out. So the trapping energy is given as 0, though that cost is within this method's error. A large polaron, wider than the cell, isn't ruled out.", "A starting distortion around a single atom was calculated for O and Pb, and for no other element. A lower state may have been missed, since the starting structures covered two of the six sites of O.", "Another form of this crystal is 2 meV per atom lower, so this one may be unstable to a distortion that this supercell can't hold."]}, "run_times": {"this_property": ["Our DFT code, r²SCAN single point (15 atoms, 50 k-points): 11 s on 4 vCPUs (AMD EPYC).", "Our DFT code, r²SCAN DFPT Γ-point phonons, permittivity and Born charges with their ground state (15 atoms, 72 k-points, further k-points of its own for the field's response): 53 s on 16 vCPUs (AMD EPYC).", "Our DFT code, r²SCAN DFPT Γ-point phonons with their ground state (15 atoms, 288 k-points): 2.2 min on 16 vCPUs (AMD EPYC).", "pydefect, finite-size charge corrections, 7 runs: 6 to 17 s each on 4 vCPUs (AMD EPYC), summing to 86 s."]}}